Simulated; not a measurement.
{"formula": "SrYCuS3", "space_group": "P2_1/m", "property": "Bader charges", "method": {"name": "r²SCAN, with Bader's analysis of the density", "program": "our DFT code", "known_error": "In our tests on over 100 crystals, our DFT code's and VASP's mean charges of an element differed by 0.01 e in the median, and by about 0.3 e at most, in perchlorates, where our DFT code's match a calculation with all the electrons."}, "notes": ["Sites are numbered by element in the order of the structure's list, and are given only where an element's atoms differ by 0.05 e or more.", "A Bader charge is not an oxidation state: in a salt it's usually smaller, and in an alloy it also counts how the atoms share the space.", "Our own script averages the atoms' charges, and gives any maximum of the density on a bond between two like atoms of a non-metal or metalloid to those atoms.", "The remaining notes are on the crystal's structure and ground state.", "r²SCAN puts Cu's and Ag's filled d levels too high, so such a compound's gap is typically 0.6 to 1.1 eV too narrow, and can close."], "caution": "The crystal's structure or ground state is in some doubt; see the notes after the results.", "structure": {"cell": {"a": 8.273, "b": 3.923, "c": 8.63, "beta": 103.63}, "sites": [["Sr", "2e", 0.187, 0.25, 0.2363], ["Y", "2e", 0.6718, 0.25, 0.1689], ["Cu", "2e", 0.0833, 0.25, 0.587], ["S", "2e", 0.1065, 0.25, 0.8618], ["S", "2e", 0.5624, 0.25, 0.8371], ["S", "2e", 0.7879, 0.25, 0.4881]], "relaxed_in": "r²SCAN", "starting_structure": "a calculated one from the Open Quantum Materials Database"}, "values": {"mean_charges_e": {"Sr": 1.55, "Y": 2.01, "Cu": 0.39, "S": -1.32}, "charges_of_unlike_sites_e": {"S1": -1.35, "S2": -1.43, "S3": -1.17}, "mean_basin_volumes_Å3": {"Sr": 18.8, "Y": 14.2, "Cu": 12.9, "S": 29.8}}, "ground_state": {"method": "r²SCAN", "program": "our DFT code", "energy_above_hull_meV_per_atom": 22, "magnetic_order": "none"}, "notes_on_the_results": {"notes": ["The remaining notes are on the crystal's structure and ground state.", "The crystal lies 22 meV per atom above another structure of this formula, one built by analogy with a form of SrGdCuS₃, in space group Pnma."]}, "run_times": {"this_property": ["Our DFT code, r²SCAN single point with Bader charges (12 atoms, 150 k-points): 29 s on 4 vCPUs (AMD EPYC)."]}}